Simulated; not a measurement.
{"formula": "BaSrCa4", "space_group": "F-43m", "property": "orbital make-up of the electronic states", "method": {"name": "r²SCAN, with Löwdin's projections of the states", "program": "our DFT code", "known_error": "In our tests on 61 crystals, our DFT code and VASP agreed within 0.05 eV on a centre and 1 point on a share nine times in ten, but another choice of orbitals often changes a share by 10 to 60% of itself, and typically moves a centre by 0.1 eV, or by 0.3 for an early metal's d and 0.7 for a metal's p."}, "notes": ["Our DFT code projects the states on free atoms' orbitals, made orthogonal by Löwdin's method, and our own script averages over energy, so counts and shares are approximate."], "caution": "The crystal's structure or ground state is in some doubt; see the notes after the results.", "values": {"filled_shells": null, "shares_at_the_fermi_level_percent": null}, "structure": {"cell": {"a": 10.719}, "sites": [["Ba", "4a", 0, 0, 0], ["Sr", "4c", 0.25, 0.25, 0.25], ["Ca", "16e", 0.6247, 0.6247, 0.6247]], "relaxed_in": "r²SCAN", "starting_structure": "a calculated one from the Alexandria database"}, "ground_state": {"method": "r²SCAN", "program": "our DFT code", "energy_above_hull_meV_per_atom": 0, "magnetic_order": "ferrimagnetic"}, "notes_on_the_results": {"notes": ["A run for this analysis departs from the ground state's: the energy differs by over 25 meV per atom. So one of the two isn't converged, or they are in different states. For that reason its figures, which follow, don't count as the crystal's values. Filled states per atom, of the shells that this analysis covers, with their centre, and in brackets their mean energies around the 10% and the 90% mark: Ba 5p, 6.0 electrons at −14.70 eV (−14.72 to −14.68). Energies are from the Fermi level, and states are counted down to −17 eV. A shell may have gaps between its marks, and a little weight in a distant band can pull either one far out.", "A run for this analysis departs from the ground state's: the energy differs by over 25 meV per atom. So one of the two isn't converged, or they are in different states. For that reason its figures, which follow, don't count as the crystal's values. States at the Fermi level, per eV and per atom of each element: Ba 5d 0.446, Sr 4d 0.237 and Ca 3d 0.206. So the states there are 20% Ba 5d, 11% Sr 4d, 37% Ca 3d and 33% in other orbitals. The d shells of Ba, Sr and Ca are wide enough to take in part of their neighbours' states, so their shares can be too high. All the states, of both spins, per eV and atom: 0.376 at the Fermi level. Below it they average 0.895 over 0.3 eV and 0.797 over 1.5 eV, and above it 1.768 and 1.976. Averaged over about 0.1 eV, the curve that gives those means has 1.196 at its own Fermi level, so the figures at the Fermi level depend much on how the states are smeared and sampled. Within 1.5 eV of the Fermi level, and averaged over about 0.1 eV, that density is highest (2.74) at +0.55 eV. It is lowest (0.52) at −0.35 eV.", "The remaining notes are on the crystal's structure and ground state.", "DFT often gives a metal weak moments that the real one lacks, so this one's may not be real."]}, "run_times": {"this_property": ["Our DFT code, r²SCAN single point with density of states, 8 runs (6 atoms, 11×11×11 k-mesh for the density of states, spin-polarised): from 35 s to 60 s (both of those: 9×9×9 k-mesh) on 16 vCPUs (AMD EPYC), summing to 6.1 min.", "Of these, the runs added for the analysis of the shells (methods run: r²SCAN) used 47 vCPU-minutes.", "Of these, the runs added for the analysis of the Fermi level (methods run: r²SCAN) used 51 vCPU-minutes.", "A calculation may also rest on runs that weren't added for it."]}}